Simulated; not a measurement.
{"formula": "TaB2", "space_group": "P6/mmm", "property": "the bulk modulus, at the volume where the RPA's energy is least", "method": {"name": "the RPA on the bulk modulus, starting from the crystal as relaxed in r²SCAN", "program": "VASP 6.6.1; our DFT code", "by_quantity": ["bulk modulus: RPA"], "in_general": "Exact exchange plus correlation in the random-phase approximation (RPA), on r²SCAN's orbitals, at five volumes, without vibrations. The ground state's own method gives the curve's shape. Against measurements listed by Goldzak et al. (2022) and Levämäki et al. (2014), it missed on average by 2% for seven simple insulators, 4% for ten nonmagnetic transition metals and 7% for five soft metals. r²SCAN missed by 3, 8 and 6%. VASP gives the exchange and correlation energies, or our DFT code for a soft metal, and in a check the other repeats them. Our own scripts choose the cells, combine and extrapolate the runs, and fit the curve.", "caveats": ["VASP freezes the 4f shell of Ta, which can tilt the RPA's energy with the volume. In our tests at two volumes 15% apart, VASP favoured the smaller more than a second program, our DFT code, did, by 25 meV per atom in HfO₂, 11 in KTaO₃ and 15 in WO₃.", "The error allows for that.", "The error is judged from the energies' scatter and their changes with the settings, and from the error of the volume, on which a modulus depends steeply. It leaves out the RPA's own error."]}, "notes": ["VASP freezes the 4f shell of Ta, which can tilt the RPA's energy with the volume. In our tests at two volumes 15% apart, VASP favoured the smaller more than a second program, our DFT code, did, by 25 meV per atom in HfO₂, 11 in KTaO₃ and 15 in WO₃. The error allows for that.", "The error is judged from the energies' scatter and their changes with the settings, and from the error of the volume, on which a modulus depends steeply. It leaves out the RPA's own error. The calculations went as far as 150 k-points."], "values": {"bulk_modulus_by_the_RPA_in_GPa": 310}, "structure": {"cell": {"a": 3.09, "c": 3.306}, "sites": [["Ta", "1a", 0, 0, 0], ["B", "2d", "1/3", "2/3", 0.5]], "relaxed_in": "r²SCAN", "starting_structure": "a measured one from the Crystallography Open Database"}, "notes_on_the_results": {"notes": ["VASP calculated the energy by the RPA, with exact exchange, on r²SCAN's orbitals, at 7.46, 8.25, 9.11, 10.07 and 11.13 Å³ per atom. The cell's shape changes as it does under a slight pressure in r²SCAN.", "Bulk modulus by the RPA: 310 ± 21 GPa, at zero pressure and without vibrations. That is at 9.10 Å³ per atom, where its energy is least.", "From the same cells r²SCAN gives 315 GPa, at its own 9.11 Å³ per atom. The two methods' own moduli differ by no more than the error, so this doesn't settle which is the larger.", "At those volumes the RPA's energy lies 398, 91, 0, 82 and 309 meV per atom above the lowest of them, and r²SCAN's figures are 410, 96, 0, 84 and 312.", "r²SCAN's curve is scaled and tilted to fit the RPA's energies, which scatter about it by 0.9 meV per atom. The symmetry is kept, so nothing here tests whether the crystal is stable."], "on_the_method": {"uncertainty_of_the_calculation": {"bulk modulus": "20 GPa"}}}, "run_times": {"this_calculation": ["Our DFT code, r²SCAN relaxation in a fixed cell, 5 runs (3 atoms, 8,820 k-points, 1 step): 6 to 12 s each on 4 vCPUs (Intel Xeon), summing to 48 s.", "Our DFT code, r²SCAN relaxation in a fixed cell, 2 runs (3 atoms, 8,820 k-points, 1 step): 5 to 6 s each on 16 vCPUs (Intel Xeon)."]}}